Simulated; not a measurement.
{"formula": "Ru4InSn6", "space_group": "I-42m", "property": "Mössbauer parameters", "of": {"nucleus": "119Sn"}, "method": {"name": "r²SCAN", "program": "dft", "known_error": "In our tests its isomer shifts missed 27 measured ones by 0.12 mm/s on average, and its splittings were typically a quarter off, and too large for tin(II)."}, "notes": ["The parameters are for atoms at rest. Velocities are for the γ ray of 23.87 keV. The splitting has the sign of eQVzz, for the excited level's tabulated quadrupole moment Q of −132 mb (Stone, IAEA, INDC(NDS)-0833, 2021). A site's number counts its element's sites in the structure's order.", "The isomer shift is against CaSnO₃ or SnO₂, from the density at the nucleus by a straight line that is fitted to the measured shifts of 27 sites. How well it ranks similar crystals hasn't been tested.", "Spin–orbit coupling is left out, which can move the gradients at and beside In and Sn. In our tests it moved some heavy elements' by next to nothing, and Bi's in Bi₂Se₃ by over half."], "structure": {"cell": {"a": 6.76, "c": 10.048}, "sites": [["Ru", "8i", 0.1794, 0.1794, 0.4221], ["In", "2a", 0, 0, 0], ["Sn", "4c", 0, 0.5, 0], ["Sn", "8i", 0.1698, 0.1698, 0.7085]], "relaxed_in": "r²SCAN", "starting_structure": "a calculated one from the Alexandria database"}, "values": {"sites": {"Sn1": {"isomer_shift_mm_per_s": 1.88, "quadrupole_splitting_mm_per_s": 2.46, "Vzz_1e21_V_per_m2": -29.3, "asymmetry": 0.28, "Vzz_axis": "at right angles to c"}, "Sn2": {"isomer_shift_mm_per_s": 1.98, "quadrupole_splitting_mm_per_s": 2.38, "Vzz_1e21_V_per_m2": -27.8, "asymmetry": 0.44, "Vzz_axis": "towards a neighbouring Ru"}}, "mean_isomer_shift_mm_per_s": 1.95}, "ground_state": {"method": "r²SCAN", "program": "dft", "energy_above_hull_meV_per_atom": 66, "magnetic_order": "none"}, "notes_on_the_results": {"notes": ["By Löwdin's projections, Sn1's valence shell holds 1.35 s and 2.49 p electrons, of which the p orbital along the axis of Vzz holds 0.99 electrons, and the two across it 0.75 each on average; Sn2's valence shell holds 1.41 s and 2.47 p electrons, of which the p orbital along the axis of Vzz holds 0.99 electrons, and the two across it 0.74 each on average. These counts move charge from anions to cations, so they compare only between sites with like neighbours, and to about 0.03 electron. In our tests such counts followed large changes of a gradient, but not always those of about 10%. In a few test crystals an s electron was worth about +3.6 mm/s of shift, and a p electron −0.4."]}, "run_times": {"this_property": ["r²SCAN single point with electric field gradients (11 atoms, 800 k-points): 15 s on 16 vCPUs (AMD EPYC).", "r²SCAN single point with electric field gradients (11 atoms, 432 k-points): 24 s on 4 vCPUs (AMD EPYC).", "r²SCAN single point (11 atoms, 432 k-points): 70 s on 4 vCPUs (Intel Xeon).", "Together these used 10 vCPU-minutes."]}}